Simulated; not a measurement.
{"material": "amorphous Co₅₅Fe₃₅B₁₀", "nominal_atomic_percent": {"B": 10.0, "Co": 55.0, "Fe": 35.0}, "how_its_cells_were_made": "The learned potential PET-OMat-S 1.0 cooled 4 melts of about 100 atoms (starting temperature 2600 to 3000 K) at 71 to 83 K/ps, with its pressure corrected to DFT's, to 45% of their starting temperature, and then to 300 K in a few ps. VASP, in r²SCAN at one k-point, with collinear spin from a ferromagnetic start, then relaxed each glass's atoms and volume at 0 K. So fast a quench leaves more disorder than a real glass has, and the composition may really crystallise or unmix.", "cell": "Number 4 of 4. One cell's values scatter about the glass's.", "atoms_in_the_cell": {"B": 10, "Co": 56, "Fe": 36}, "structure": {"method": "A learned potential's quench, relaxed in r²SCAN by VASP.", "cubic_cell_side_angstrom": 10.327, "positions_angstrom": {"B": [[8.08, 4.78, 6.22], [5.99, 2.09, 9.4], [4.74, 3.07, 10.2], [0.64, 5.93, 7.23], [5.06, 1.92, 2.91], [2.46, 0.39, 8.19], [0.53, 1.94, 1.14], [4.98, 4.77, 10.26], [0.24, 9.06, 1.68], [10.02, 3.24, 4.03]], "Co": [[9.07, 5.72, 7.72], [9.92, 1.52, 5.02], [4.1, 9.55, 8.0], [2.03, 8.88, 3.62], [1.0, 3.91, 0.54], [6.8, 5.06, 2.19], [5.69, 0.09, 9.44], [9.75, 2.1, 7.64], [0.12, 7.91, 7.44], [6.51, 7.55, 2.64], [2.3, 6.6, 3.09], [5.68, 7.9, 4.67], [1.56, 0.26, 1.64], [2.72, 7.18, 7.55], [5.38, 3.86, 8.39], [6.97, 9.51, 7.8], [1.81, 0.61, 4.52], [1.13, 2.44, 2.95], [4.08, 8.22, 2.49], [9.16, 1.89, 2.46], [10.12, 10.2, 3.27], [6.83, 5.55, 9.56], [5.28, 6.55, 0.86], [4.7, 3.8, 1.75], [5.11, 7.89, 6.88], [6.63, 5.94, 7.32], [4.63, 6.01, 3.23], [5.11, 1.44, 0.99], [1.33, 6.28, 9.31], [0.59, 5.97, 1.46], [1.9, 8.08, 1.18], [7.85, 1.33, 8.82], [2.55, 4.29, 2.49], [9.61, 9.96, 8.62], [9.73, 0.27, 0.6], [6.87, 2.61, 2.76], [5.6, 1.69, 4.9], [5.66, 9.07, 0.95], [7.6, 7.2, 0.68], [3.48, 7.38, 4.98], [9.94, 7.91, 0.16], [1.94, 2.56, 7.63], [8.67, 6.33, 2.73], [0.36, 4.1, 8.56], [4.65, 5.65, 6.12], [2.92, 4.88, 4.71], [0.1, 7.65, 3.16], [7.73, 7.76, 6.43], [6.44, 9.93, 5.62], [4.36, 6.0, 8.7], [3.62, 7.92, 9.86], [8.24, 4.08, 4.25], [6.33, 3.86, 6.13], [10.01, 4.07, 6.09], [1.3, 6.72, 5.41], [5.31, 3.96, 4.08]], "Fe": [[9.32, 2.65, 10.14], [5.91, 7.85, 9.13], [9.12, 5.34, 10.18], [3.9, 1.73, 8.84], [7.85, 3.66, 8.18], [6.02, 10.07, 3.06], [1.13, 1.4, 9.5], [2.92, 4.01, 9.36], [6.85, 5.92, 4.62], [9.31, 6.38, 5.27], [3.29, 10.2, 0.05], [0.52, 5.06, 3.74], [3.42, 2.41, 3.96], [4.17, 9.76, 4.81], [3.31, 1.06, 6.33], [8.73, 10.2, 6.43], [7.38, 0.99, 1.06], [7.89, 2.21, 6.09], [9.16, 4.1, 2.0], [0.82, 0.44, 6.89], [2.8, 2.32, 0.98], [3.67, 0.31, 2.56], [8.39, 7.58, 8.71], [4.06, 3.27, 6.37], [8.12, 8.47, 4.27], [3.05, 5.85, 0.81], [0.05, 8.94, 5.25], [1.48, 9.03, 9.07], [7.0, 3.44, 0.35], [7.79, 9.41, 10.03], [8.35, 9.08, 2.02], [2.32, 9.05, 6.31], [1.56, 2.95, 5.33], [5.88, 1.51, 7.29], [7.92, 0.72, 4.05], [2.35, 4.89, 7.05]]}}, "density": {"method": "The volume that VASP's r²SCAN gave after the learned potential's quench.", "known_error": "Against 31 measured amorphous metals it was 3% high on average, and its root-mean-square error in a change was 9%.", "g_per_cm3": 8.17}}